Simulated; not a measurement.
{"formula": "Pd4AgAu", "space_group": "P2/c", "property": "Bader charges", "method": {"name": "r²SCAN, with Bader's analysis of the density", "program": "our DFT code", "known_error": "In our tests on over 100 crystals, our DFT code's and VASP's mean charges of an element differed by 0.01 e in the median, and by about 0.3 e at most, in perchlorates, where our DFT code's match a calculation with all the electrons."}, "notes": ["A Bader charge is not an oxidation state: in a salt it's usually smaller, and in an alloy it also counts how the atoms share the space.", "Our own script averages the atoms' charges, and gives any maximum of the density on a bond between two like atoms of a non-metal or metalloid to those atoms.", "Electrons between the atoms, as in an electride, count as an atom's unless the density has a maximum there.", "The values leave out spin–orbit coupling."], "caution": "The crystal's structure or ground state is in some doubt; see the notes after the results.", "structure": {"cell": {"a": 7.266, "b": 4.872, "c": 5.405, "beta": 98.61}, "sites": [["Pd", "4g", 0.1656, 0.0838, 0.414], ["Pd", "4g", 0.3332, 0.4133, 0.087], ["Ag", "2e", 0, 0.5861, 0.25], ["Au", "2f", 0.5, 0.9093, 0.25]], "relaxed_in": "r²SCAN", "starting_structure": "a calculated one from the Alexandria database"}, "values": {"mean_charges_e": {"Pd": -0.01, "Ag": 0.15, "Au": -0.12}, "mean_basin_volumes_Å3": {"Pd": 15.5, "Ag": 15.2, "Au": 17.2}}, "ground_state": {"method": "r²SCAN", "program": "our DFT code", "energy_above_hull_meV_per_atom": 43, "magnetic_order": "ferromagnetic", "kind_of_order_is_decided_in_this_method": false}, "notes_on_the_results": {"notes": ["The remaining notes are on the crystal's structure and ground state.", "The magnetic order is undecided, since the lowest states are too close to rank with confidence. DFT often gives a metal weak moments that the real one lacks, so this one's may not be real.", "The moments vanish in a run with spin–orbit coupling, so the magnetic order that is given may exist only without it."]}, "run_times": {"this_property": ["Our DFT code, r²SCAN single point with Bader charges (12 atoms, 450 k-points, spin-polarised): 1.9 min on 16 vCPUs (Intel Xeon)."]}}